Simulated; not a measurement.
{"step": "HCOOH* → HCO* + OH*", "covered_by": "(Cp)*, 2 in the cell, or 1.3 a nm²", "abbreviations": {"Cp": "cyclopentadienyl, C5H5"}, "face": "Ru(0001)", "about": "Part of a network of reactions for the thermal atomic layer deposition of Ru on itself. The slab was cut from the crystal at rev-vdW-DF2's lattice (a = 2.711, c = 4.276 Å), and is 6.4 Å thick, with its lowest 50% of atoms held. In rev-vdW-DF2's tests of this slab with Cl, CO and an adatom, a finer k-mesh than the energies' moved an energy of adsorption by up to 0.01 eV (0.5%), a wider cell (where the site was the same) by 0.01 eV (0.6%), and more held layers by 0.07 eV (3.3%), where the percentages are of those energies' mean size.", "method": "Plane-wave PAW DFT in our DFT code. rev-vdW-DF2 made the structures and vibrations, from starts that learned potentials proposed, and r²SCAN+rVV10, optB88-vdW and RPBE are single points on those structures. optB88-vdW is close kin to rev-vdW-DF2, so their agreement shows little. RPBE has no dispersion, so it binds large fragments too weakly, to the slab and to each other. A star marks what is adsorbed. Energies are electronic, with no zero-point energy unless they say so. PET-MAD ran with D3 dispersion. The slab is Ru100, with its lowest 50 atoms held, in a cell of 1.59 nm² by 22.5 Å, with a dipole correction. Its k-mesh is 2×2 shifted for structures and 3×3 shifted for energies, which are extrapolated from a Gaussian smearing of 0.2 eV. Each energy had a search for lower electronic states. rev-vdW-DF2's also tested for a magnet, and the other methods have spin only where it found one. In a bond or a structure the slab's atoms are marked (s) and the layer's (l), and z is from the slab's highest atom under the layer alone. Atoms count as bonded within 1.22 times the sum of their covalent radii plus 0.1 Å, and hollows of different stacking aren't told apart. Wavenumbers are with the slab held still, so by the reduced mass the stretch of a bond to one of its atoms is too low, by up to about half where that atom is much the lighter. The layer is held still too, so the stretch of a heavy atom's bond to one of its light atoms can be several times too low. The layer's copies are spectators, and whatever the equation names is added to them. Every structure has that same count, which stay whole on the slab but are arranged anew, and its energy is taken against the layer alone, as its own search arranged it, which needn't be the lowest way. What is added can squeeze the spectators into the rest of a small cell, which can cost more than on a wide face at this coverage. Only a metal atom that is added, bare or in a complex, may bond to spectators, and not if one of its ligands is their like. Any other bond to one counts as another species, and so as another step. Whether such a layer would form, or last at a process's temperature, isn't tested here. Each reactant and product is at its lowest found, in a cell of its own with the whole layer.", "the_layer_alone_in_rev-vdW-DF2": {"copies_by_their_bonds": {"C to 1 Ru (×5)": 2}}, "search": "The learned potential PET-MAD began 18 scans and 40 guesses with the bonds half made, tried tops in 64 further arrangements of the spectators, and refined the lowest. DFT tried 3 of its lowest paths, and a lower one may exist. Moves between sites, of the spectators too, are taken to be faster than the step.", "known_errors": ["Against 15 barriers of small molecules on Ru, Rh, Ir and NiAl, derived from measurements (three are those of functionals that match molecular beams, one of them RPBE), the mean absolute error was 0.41 eV (46% of the mean size) in rev-vdW-DF2, 0.50 (55%) in r²SCAN+rVV10, 0.35 (39%) in optB88-vdW and 0.16 (18%) in RPBE. On average rev-vdW-DF2 put the 7 from the gas 0.56 eV (77%) too low, the 5 splittings on the surface 0.29 eV (31%) too low and the 3 recombinations 0.28 eV (22%) too high. In rev-vdW-DF2, 29 differences between them of over 0.2 eV (0.87 on average) were 58% off, and 86% had the right sign. So rev-vdW-DF2 missed our pass mark (0.2 eV and 25%, with differences under 50% off and 85% right in sign). RPBE met it. Trends between faces are barely tested. No measured case had a halogen, a precursor or a large ligand, or was on Mo or a silicide.", "That check is of clean faces. Among spectators only two values were checked, water's binding among O on Ru and CO's barrier to burning among O on Rh (with 0.44 of a layer, against the measured 0.5), and the mean absolute error was 0.18 eV (20% of the mean size) in rev-vdW-DF2, 0.33 (37%) in r²SCAN+rVV10, 0.18 (21%) in optB88-vdW and 0.27 (30%) in RPBE. These are too few for a pass.", "A lower arrangement may exist. A fragment that is no step's reactant has seldom had such a start.", "Of 161 random states and tops on covered faces, a search twice as long from another seed found one lower by over 0.1 eV for 29 (18%), by 1.12 eV at most, and only a higher one for 25. It found one for 1 of the 2 that had none.", "In 14 random cases with no spin in the narrower cells, VASP's r²SCAN+rVV10 gave the saddles' heights over their two ends within 0.008 eV of this program's on average (1.0% of their mean size), and 0.04 eV at worst."], "outcome": "The top is a saddle that was converged on DFT's forces, with a negative curvature along its mode. DFT relaxations from its two sides gave the structures before and after it. Those could stop at 0.05 eV/Å, so either may be a shelf and no true minimum.", "top_above_the_reactants_eV": {"covered": {"rev-vdW-DF2": 0.21, "r²SCAN+rVV10": 0.18, "optB88-vdW": 0.2, "RPBE": 0.51, "range": "0.33 eV, 120% of their mean size (0.03 eV without RPBE)"}, "clean": {"rev-vdW-DF2": 0.26, "r²SCAN+rVV10": 0.23, "optB88-vdW": 0.25, "RPBE": 0.57}}, "top_above_the_free_molecule_eV": {"covered": {"rev-vdW-DF2": -0.62, "r²SCAN+rVV10": -0.83, "optB88-vdW": -0.67, "RPBE": 0.44, "range": "1.27 eV, 198% of their mean size (0.21 eV without RPBE)", "signs": "differ, but only by RPBE's"}, "clean": {"rev-vdW-DF2": -0.58, "r²SCAN+rVV10": -0.79, "optB88-vdW": -0.61, "RPBE": 0.38}}, "top_above_the_products_eV": {"covered": {"rev-vdW-DF2": 0.73, "r²SCAN+rVV10": 0.81, "optB88-vdW": 0.73, "RPBE": 0.73, "range": "0.08 eV, 11% of their mean size (0.08 eV without RPBE)"}, "clean": {"rev-vdW-DF2": 0.77, "r²SCAN+rVV10": 0.88, "optB88-vdW": 0.71, "RPBE": 0.62}}, "reaction_energy_eV": {"covered": {"rev-vdW-DF2": -0.52, "r²SCAN+rVV10": -0.63, "optB88-vdW": -0.53, "RPBE": -0.22, "range": "0.41 eV, 86% of their mean size (0.11 eV without RPBE)", "signs": "agree"}, "clean": {"rev-vdW-DF2": -0.51, "r²SCAN+rVV10": -0.65, "optB88-vdW": -0.46, "RPBE": -0.05}}, "rise_of_the_top_from_the_clean_face_eV": {"rev-vdW-DF2": -0.04, "r²SCAN+rVV10": -0.04, "optB88-vdW": -0.06, "RPBE": 0.06, "range": "0.12 eV, of values near zero (0.02 eV without RPBE)", "signs": "differ, but only by RPBE's"}, "rates": {"about": "By transition-state theory, at kT/h over the highest in free energy of the top and the two sides, with no tunnelling, diffusion or count of equivalent paths. Where two fragments meet, a constant is per site, and is to be multiplied by both coverages. The adsorbate's atoms vibrate harmonically on a rigid slab, with imaginary modes and those under 50 cm⁻¹ raised to that, which understates the entropy of what is loosely bound. They leave out the layer's own vibrations and the entropy of its arrangements.", "°C": [200, 300, 400], "forward": {"rev-vdW-DF2_zero_point_change_to_the_top_eV": -0.05, "rev-vdW-DF2_prefactor_over_the_top_at_300_°C_per_s": "9.7e+11", "log10_rate_constant_per_s": {"rev-vdW-DF2": [10.2, 10.5, 10.8], "r²SCAN+rVV10": [10.5, 10.8, 11.0], "optB88-vdW": [10.3, 10.6, 10.9], "RPBE": [7.0, 7.9, 8.6], "range": [3.5, 2.9, 2.4], "range_without_RPBE": [0.3, 0.3, 0.2]}}, "backward": {"rev-vdW-DF2_zero_point_change_to_the_top_eV": 0.02, "rev-vdW-DF2_prefactor_over_the_top_at_300_°C_per_s": "1.4e+12", "log10_rate_constant_per_s": {"rev-vdW-DF2": [4.1, 5.5, 6.4], "r²SCAN+rVV10": [3.2, 4.8, 5.9], "optB88-vdW": [4.1, 5.5, 6.5], "RPBE": [4.1, 5.5, 6.4], "range": [0.9, 0.7, 0.6], "range_without_RPBE": [0.9, 0.7, 0.6]}}, "from_the_gas": {"about": "Of an ideal gas that is trapped at every collision, and then either leaves or takes this step, on 15 sites a nm². It assumes a free way to where the path begins, which may be a ready hole in the layer, so the real chance may be orders of magnitude lower.", "collisions_per_site_and_s_at_10_Pa": [12000.0, 11000.0, 10000.0], "log10_chance_per_collision_if_the_way_in_is_free": {"rev-vdW-DF2": [0.0, 0.0, -0.2], "r²SCAN+rVV10": [0.0, 0.0, 0.0], "optB88-vdW": [0.0, 0.0, -0.1], "RPBE": [-9.2, -8.4, -7.7], "range": [9.2, 8.4, 7.7], "range_without_RPBE": [0.0, 0.0, 0.2]}}}, "in_rev-vdW-DF2": {"apart": {"HCOOH*": "O to 1 Ru", "HCO*": "C to 1 Ru; O to 1 Ru", "OH*": "O to 2 Ru"}, "along_the_path": {"before": {"eV_against_the_top_on_the_structures_mesh": -0.17, "parting_C2–O4_Å": 1.52, "bonded": "O to 1 Ru (×2); C to 1 Ru"}, "top": {"eV_against_the_top_on_the_structures_mesh": 0.0, "parting_C2–O4_Å": 1.97, "bonded": "O to 1 Ru (×2); C to 1 Ru"}, "after": {"eV_against_the_top_on_the_structures_mesh": -0.67, "parting_C2–O4_Å": 3.52, "bonded": "O to 1 Ru; C to 1 Ru; O to 3 Ru"}}, "at_the_top": {"bonds_to_the_slab_Å": {"O1–Ru(s)": [2.11], "C2–Ru(s)": [2.08], "O4–Ru(s)": [2.08]}, "own_bonds_Å": {"O1–C2": 1.29, "C2–H3": 1.11, "O4–H5": 0.98}, "bader_charge_e": -0.8, "bader_charges_e": {"O1": -1.09, "C2": 0.68, "H3": 0.07, "O4": -0.98, "H5": 0.53}, "work_function_eV": {"the_layer_alone": 4.33, "with_it": 4.29}, "wavenumbers_cm-1": "276i 142 155 201 363 377 403 499 665 742 905 1181 1251 2898 3592", "to_the_nearest_spectators_Å": ["O4–H(l) 2.18", "O1–H(l) 2.75"], "structure_Å": "O1 0.00 0.00 1.95; C2 -0.30 -1.25 1.86; H3 -0.64 -1.74 2.80; O4 1.50 -2.03 2.00; H5 1.95 -1.25 2.38; Ru(s) 0.43 0.36 -0.09; Ru(s) -0.89 -1.97 0.01; Ru(s) 1.82 -2.01 -0.06; H(l) 2.77 -3.73 2.48; H(l) 0.14 2.72 2.35"}}, "notes": ["Some of the clean face's values are from a cell of another width."], "doubts": ["The barrier to getting through the layer from the gas has no estimate here, and may be what limits this step.", "Some of these results are doubtful; see the notes after them."], "notes_on_the_results": {"doubts": ["In rev-vdW-DF2 3 of 4 starts of HCO* didn't stay as they were. The lowest of those became CO* + H*, 1.05 eV below the given state, which may be short-lived.", "In rev-vdW-DF2 2 of 5 starts of HCO* on the clean face didn't stay as they were. The lowest of those became CO* + H*, 1.00 eV below the given state, which may be short-lived."]}, "run_times": ["a search for a fragment's layers with the learned potential PET-MAD (180 atoms): 3,117 s on 16 vCPUs (AMD EPYC).", "anneals by molecular dynamics, and relaxations with a learned potential, and not DFT (120 atoms): 111 s on one shared H100.", "relaxations with a learned potential, and not DFT (120 atoms): 2 s on one shared H100.", "rev-vdW-DF2 relaxation of a slab in our DFT code, 4 runs (120 atoms): 376 to 642 s each on 16 vCPUs (AMD EPYC).", "rev-vdW-DF2 single point on a slab in our DFT code, with a search for lower electronic states, 4 runs (120 to 125 atoms): 217 to 1,564 s each on 16 vCPUs (AMD EPYC, Intel Xeon).", "a search for a fragment's poses with the learned potential PET-MAD (105 atoms): 618 s on 16 vCPUs (AMD EPYC).", "a search for a step's saddles with the learned potential PET-MAD, 2 runs (105 to 125 atoms): 1,210 to 1,603 s each on 16 vCPUs (AMD EPYC).", "a search for a fragment's poses among spectators with the learned potential PET-MAD (125 atoms): 658 s on 16 vCPUs (Intel Xeon).", "rev-vdW-DF2 search for a saddle and its ends in our DFT code, with the learned potential PET-MAD choosing the steps (125 atoms): 5,838 s on 16 vCPUs (Intel Xeon).", "r²SCAN+rVV10 single point on a slab in our DFT code, with a search for lower electronic states, 2 runs (120 to 125 atoms): 756 to 846 s each on 16 vCPUs (Intel Xeon).", "optB88-vdW single point on a slab in our DFT code, with a search for lower electronic states, 2 runs (120 to 125 atoms): 102 to 198 s each on 16 vCPUs (Intel Xeon).", "RPBE single point on a slab in our DFT code, with a search for lower electronic states, 2 runs (120 to 125 atoms): 87 to 366 s each on 16 vCPUs (AMD EPYC, Intel Xeon).", "rev-vdW-DF2 force constants of an adsorbate by finite differences in our DFT code (125 atoms): 2,749 s on 16 vCPUs (Intel Xeon)."]}